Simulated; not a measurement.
{"formula": "CuCoZrS4", "space_group": "Imma", "property": "band gap", "method": {"name": "HSE06, without phonons or spin–orbit coupling, but for the values that name the coupling", "program": "dft", "known_error": "In our tests on eight compounds of Cr, Fe, Co or Ni without moments, HSE06's gap was always wider than the measured one, by 0.5 to 2.3 eV, about as much as it lay above plain r²SCAN's."}, "notes": ["If this gap lies between the filled and the empty d levels of Co, HSE06 may overstate it, since in pyrite it sets such levels over 1 eV farther apart than GW does (Zhang and Jiang, 2021, Front. Chem. 9, 747972)."], "values": {"band_gap_eV": 0.86, "gap_type": "direct", "valence_top_at": "Γ", "conduction_bottom_at": "Γ", "least_direct_gap_eV": 0.86, "band_gap_with_spin_orbit_eV": 0.86}, "structure": {"cell": {"a": 7.125, "b": 7.084, "c": 9.916}, "sites": [["Cu", "4e", 0, 0.25, 0.6193], ["Co", "4a", 0, 0, 0], ["Zr", "4c", 0.25, 0.25, 0.25], ["S", "8h", 0, -0.0029, 0.2359], ["S", "8i", 0.2181, 0.25, 0.9937]], "relaxed_in": "r²SCAN", "starting_structure": "a guess, made by putting other elements into a structure that a learned potential had relaxed, and scaling its cell"}, "ground_state": {"method": "r²SCAN", "program": "dft", "energy_above_hull_meV_per_atom": 71, "band_gap_eV": 0.31, "magnetic_order": "none"}, "notes_on_the_results": {"notes": ["Spin–orbit coupling doesn't change the gap in r²SCAN on this structure, and so is taken not to change HSE06's."]}, "run_times": {"this_property": ["HSE06 single point with band energies (14 atoms, 4×4×4 k-mesh, bands at 3 k-points): 37 s on 16 vCPUs (AMD EPYC).", "HSE06 single point (14 atoms, 4×4×4 k-mesh): 67 s on 16 vCPUs (AMD EPYC).", "r²SCAN+SOC single point with band energies (14 atoms, 4×4×4 k-mesh, with a search for the band edges over many further k-points): 17 s on 16 vCPUs (AMD EPYC).", "Together these used 32 vCPU-minutes.", "Of these, the runs added for a study of the band edges with spin–orbit coupling (methods run: r²SCAN+SOC) used 4.5 vCPU-minutes.", "A calculation may also rest on runs that weren't added for it."]}}